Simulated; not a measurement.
{"formula": "K4PbF6", "space_group": "R-3c", "property": "refractive index and optical absorption", "method": {"name": "r²SCAN by independent particles, moved to HSE06's gap, without excitons, local fields, phonons or spin–orbit coupling", "program": "dft", "known_error": "In our tests on 54 crystals with direct gaps over 1.2 eV, it missed the refractive index measured below the gap by 3% on average, while Abbe numbers were about a quarter too high, and absorption near the edge was often only half the measured."}, "notes": ["The onsets share the error of HSE06's gap. In our tests on ten halides of Tl or Pb, HSE06 without spin–orbit coupling missed the measured gap by 0.3 eV on average, either way.", "In our tests on five halides of Tl or Pb, HSE06's gap with the coupling was 0.4 to 1.0 eV narrower than the measured one.", "Coordinates of k are in the reciprocal axes of the conventional cell.", "The remaining notes are on the crystal's structure and ground state.", "Without spin–orbit coupling, the gap in r²SCAN of a halide of Tl or Pb is typically about 10% too narrow.", "With spin–orbit coupling a gap in r²SCAN is usually too narrow, so it needn't be nearer the real one than the gap without."], "caution": "Some of these results are doubtful; see the notes after them.", "values": {"refractive_index_at_long_wavelengths": 1.52, "electronic_permittivity": 2.3, "refractive_index_at_589_nm": 1.53, "refractive_index_at_589_nm_by_polarisation": {"across c": 1.53, "along c": 1.54}, "birefringence_at_long_wavelengths": 0.01, "birefringence_at_589_nm": 0.01, "abbe_number": 43, "onset_of_direct_absorption_at_1_per_μm_eV": 6.21, "onset_above_band_gap_eV": 0.06, "onset_of_direct_absorption_at_10_per_μm_eV": 6.22, "direct_absorption_at_589_nm_per_μm": 0, "efficiency_of_an_ideal_solar_cell_0.5_μm_thick_by_direct_absorption_percent": 0.0}, "structure": {"cell": {"a": 10.589, "c": 13.118}, "sites": [["K", "6a", 0, 0, 0.25], ["K", "18e", 0.3578, 0, 0.25], ["Pb", "6b", 0, 0, 0], ["F", "36f", 0.0301, 0.1955, 0.3897]], "relaxed_in": "r²SCAN", "starting_structure": "a calculated one from the Materials Cloud three-dimensional crystals database, as copied in the data set Massive Atomic Diversity"}, "ground_state": {"method": "r²SCAN", "program": "dft", "energy_above_hull_meV_per_atom": 57, "magnetic_order": "none"}, "notes_on_the_results": {"notes": ["Every transition is moved up by 0.85 eV, which makes the least direct gap 6.21 eV, as in HSE06. The band gap in HSE06 is 6.15 eV, and without phonons nothing is absorbed between the two.", "The transition across r²SCAN's least direct gap, at the zone-boundary point k = (0, 0.5, 1), is allowed: its Kane energy 2|p|²/m is 1.74 eV, as a mean over polarisations (2.6 across c and 0.03 along c). That is summed over the 2 transitions within about 0.03 eV of the lowest. Another strong transition lies only 0.09 eV higher, and isn't counted.", "The polarisations' onsets lie close together: their spread, from where one reaches 1 per μm to where all do, is 0.04 eV.", "Up to 13 eV, the mean ε₂, smoothed, has 6 peaks, of which the lowest in energy and the most prominent are 2.8 at 6.4 eV, 3.0 at 6.9 eV, 2.3 at 8.5 eV and 3.2 at 9.1 eV.", "Spin–orbit coupling, which is left out, narrows the least direct gap by 0.64 eV, and may move the onsets by as much."]}, "run_times": {"this_property": ["HSE06 single point with band energies (22 atoms, 3×3×3 k-mesh, bands at 3 k-points): 33 s on 16 vCPUs (AMD EPYC).", "r²SCAN single point with independent-particle optics, 2 runs (22 atoms, 54 k-points): 29 s (1 k-point for the optics, 49 empty bands) and 26 min (83 empty bands) on 4 vCPUs (AMD EPYC).", "Together these used 1.9 vCPU-hours."]}}